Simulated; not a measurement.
{"formula": "DyPdBi", "space_group": "F-43m", "property": "second-order optical susceptibility", "method": {"name": "r²SCAN perturbation theory to third order, for the electrons at low frequency with the ions held", "program": "Our DFT code, with our own scripts for the figures over directions", "known_error": "The error of these figures isn't known, since our tests against measurement counted no such run."}, "notes": ["The response has local fields but no excitons, and keeps r²SCAN's own gap, which is about 0.1 eV on its k-mesh, though a mesh can miss the band edges.", "A direction in square brackets is a lattice vector's.", "The remaining notes are on the crystal's structure and ground state.", "Dy is calculated as trivalent, with its 4f electrons held in the core, so their moment and levels are left out. Its PAW file is pslibrary's, regenerated with an added f projector that was set by agreement with VASP.", "Without spin–orbit coupling, the gap in r²SCAN of a compound of Pb, Bi or Po can be far wider than the real one, as it is in PbTe and Bi₂Te₃.", "The ground state's values with spin–orbit coupling are our DFT code's without it, plus the changes that VASP finds in r²SCAN, since our DFT code can't add it with our PAW files that hold 4f electrons in the core."], "caution": "Some of these results are doubtful; see the notes after them.", "structure": {"cell": {"a": 6.668}, "sites": [["Dy", "4a", 0, 0, 0], ["Pd", "4c", 0.25, 0.25, 0.25], ["Bi", "4b", 0.5, 0.5, 0.5]], "relaxed_in": "r²SCAN", "starting_structure": "a calculated one from the Materials Project"}, "values": {"powder_d_pm_per_V": null, "largest_d_with_pump_and_harmonic_polarised_alike_pm_per_V": null}, "ground_state": {"method": "r²SCAN", "program": "our DFT code", "energy_above_hull_meV_per_atom": 0, "magnetic_order_without_4f_moments": "none"}, "notes_on_the_results": {"notes": ["This run failed a check, so its figures are only in these notes, as calculated, and aren't given as values. In r²SCAN the gap is only 0.09 eV, under our limit of 0.3 eV, below which a response of third order may be far off. In r²SCAN the least direct gap is only 0.09 eV, under our limit of 0.7 eV, below which a response of third order depends strongly on the gap, and may not be converged.", "d = χ⁽²⁾/2 in pm/V, with x, y and z along a, b and c: d₁₄ = −16118, and symmetry gives the rest.", "Kurtz and Perry's root mean square over orientations, as for a powder, is 13622 pm/V. With the pump and its harmonic polarised alike, d reaches 18611 pm/V, along [111].", "The electrons' refractive index at low frequency is 4.988. Miller's ratio, the powder's d over the cube of the mean susceptibility of 23.9, is 1.001 pm/V. The run bounds its own numerical error at 70.8 pm/V in an entry of d.", "Spin–orbit coupling, which this response leaves out, closes the crystal's calculated gap, and if it closes the real one these values don't hold."]}, "run_times": {"this_property": ["Our DFT code, r²SCAN DFPT Raman tensors and χ⁽²⁾ with their ground state (3 atoms, 5×5×5 k-mesh, 10×10×10 non-uniform k-mesh for the field's response in a reduced basis): 3.0 min on 16 vCPUs (AMD EPYC)."]}}